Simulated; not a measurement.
{"property": "capture of carriers at a defect's level", "host": "zinc-blende GaAs", "formula": "GaAs", "space_group": "F-43m", "defect": "a vacancy of Ga", "symbol": "v_Ga", "level": "(-2/-3)", "series": ["Capture at the levels of v_Ga in zinc-blende GaAs", "Capture at the (-2/-3) level of v_Ga in zinc-blende GaAs, alone and with a neighbouring defect", "Capture at the (-2/-3) level of defects on a site of Ga in zinc-blende GaAs", "Capture at the (-2/-3) level of a vacancy on a cation's site, in several hosts"], "method": "Every value is calculated by DFT, and not measured, in our plane-wave PAW DFT code. Each is under its method's name: the screened hybrid HSE06; DD-r²SCAN, which is r²SCAN with a share of 1/ε∞ = 0.086 of unscreened exact exchange; the middle-range hybrid HISS; or plain r²SCAN, whose gap is too narrow. The cell has 216 sites, on r²SCAN's lattice, with one mean-value k-point and smooth cutoffs centred on 300 eV (HSE06 and HISS) and 360 eV (DD-r²SCAN and r²SCAN). The defect's runs and the band edges take large frozen cores for As. Each charge's start came from a search of many sites, shapes and spins in r²SCAN and HSE06, on an earlier build. HSE06 relaxed those starts. To find two states that a downhill path joins, one charge's structure is then given the other charge and relaxed. Each method relaxed both states at those spins, and followed each along the line through the minima, with closed shells kept unpolarised. Lower electronic states were searched for at both minima's structures, and not at the other points. The points take a looser SCF tolerance than the default, which moved a test's energy by under 0.2 meV. Where the carrier leaves its orbital on the defect, the difference of the two curves is extended as a straight line. Levels have Kumagai and Oba's correction (Phys. Rev. B 89, 195205), and count from that method's own band edges. The ions beyond the cell are added, as a second vibration that a point charge displaces, to the relaxation energies, Huang–Rhys factors, light, barriers and cross-sections. Cross-sections follow Alkauskas, Yan and Van de Walle (Phys. Rev. B 90, 075202), on each method's anharmonic curves. All take HSE06's electron–phonon coupling with the bands within 26 meV of the edge, uncorrected for the cell's charge, and a point charge's Sommerfeld factor at HSE06's harmonic mean mass. That analysis is by our own code. There is no spin–orbit coupling, dispersion term, vibrational entropy or narrowing of the gap by vibrations.", "lab_check": {"result": "This kind missed most of the marks that were set before it was compared with measurements. Only its levels passed. The figures are HSE06's, mostly for Si, Ge and GaN, and no gate oxide or silicon nitride was checked.", "levels": "Passed in HSE06 and DD-r²SCAN, and missed in the other two. 55 of 57 were found, and missed by 0.13 eV on average (10% of the gap), and by up to 0.67. DD-r²SCAN's missed by 0.13, HISS's by 0.18 and r²SCAN's by 0.28. Differences within a host missed by 0.14 eV, which is 90% of their mean size, though those over 0.2 eV had the right sign in 93% of pairs. The only three in oxides (Ga₂O₃ and ZnO) were all about 0.4 eV too shallow (34 to 71% of their depth). HSE06's gaps of GaN and AlN are 8% too narrow, and the other hybrids' 5 to 16% too wide. Oxides' gaps may be further off.", "relaxation_energies": "Missed. 20 were too large by 0.17 eV on average (53% of the measured mean), as an offset and not a factor, and the other hybrids' were larger still. In GaN about 0.07 eV of that comes from how the measured ones are defined. Changes within a host were good to 28%, and those over 0.1 eV had the right sign in 96% of pairs. Ten phonon energies were 37% too low, largely as they leave out the ions beyond the cell.", "light": "Missed. All 16 energies were too low, by 0.45 eV on average (17%; DD-r²SCAN's missed by 12% and HISS's by 11%) and by up to 1.3 in ZnO, though changes over 0.2 eV within a host all had the right sign. Ten widths in GaN were within 11% on average, but their order was unreliable.", "cross_sections": "Missed badly. 30 of 44 got a value. The 16 that release under three times their relaxation energy were off by a median factor of 10, and by up to 10⁵. The other 14 were off by a median factor of about 6,000, and by up to 10¹⁰ or more, nearly all too low, as were all 7 at attractive centres.", "barriers": "Missed. The cross-sections' own had a value for only 11, which missed by 0.02 eV on average, or as much as their size. Of the 16 classical barriers on the curves, 8 were under 0.1 eV, and the rest were 0.12 to 2.3 eV. So a high barrier or a small cross-section here doesn't show that the real capture is slow."}, "known_error": "A random sample, of 69 levels of 25 defects, was repeated in HSE06 in a cell about twice as large, at one k-point. In gaps over 2 eV the levels moved by 0.3% of the gap on average, the relaxation energies by 1.5% of their mean and the barriers by 5% of theirs. In narrower gaps those were 1.3%, 7% and 27%, the last mostly in a few cases. Cross-sections typically moved under twofold, but at worst by over 10⁵ (in Ge). By the later, fuller set of those repeats, about one in nine distances between the minima, and one in seven Huang–Rhys factors, moved by 10% or more. Searching 26 crossings in all coordinates changed their barriers by about 20% of their mean, and lowered 5 by over 0.1 eV. In a small cell, VASP's HSE06 repeated 172 sums of the two relaxation energies to 0.3% of their mean in the wider gaps, and to 0.5% in the narrower. In one more it ended in another electronic state, and was 55% higher. A barrier that rests on an extended curve is rough. Searching 61 defects again, with three times the random moves, found a lower state at 7 of their 183 stable charges (4%).", "definitions": "Q is the mass-weighted distance along the straight line from the higher charge's minimum (x = 0) to the lower's (x = 1). A charge's relaxation energy is its energy at the other's structure above its own minimum. Its phonon energy is from the cell's curvature along Q about that minimum, and its Huang–Rhys factor counts the phonons in its relaxation. A barrier on the curves is the least classical energy at which the two states meet, with the carrier at its band's edge. Tunnelling or a crossing off the line can make a real activation energy far lower, and a repulsive centre's field adds to it. Marcus's is (released − λ)²/4λ, for the mean relaxation energy λ, where the two are within twofold. A capture is inverted if it releases more than the final charge's relaxation energy. Light's energies are vertical ones, between the level and that band's edge. They're given where they lie in the gap and both charges keep the carrier on the defect, and don't show that it glows. A width is at half height, for a Gaussian. It takes one vibration along the line for all those in the cell, and so is narrower than they would give wherever soft and stiff ones both take part. A cross-section is for direct capture by many phonons alone, into one final structure, and is the coefficient over √(3kT/m), with the density-of-states mass. It leaves out capture through excited or hydrogen-like states, other vibrations, Auger capture and light, so a real one can be far larger. The carrier is taken to be in its band, though many oxides trap holes by themselves. A host's atom between the sites, with an empty site beside it, has sometimes just swung aside by about 1 Å, with its bonds whole. A small v is a vacancy.", "notes_with_values_in_HSE06_unless_they_name_another_method": ["Some of these results are doubtful; see the notes after them."], "band_gap_eV": {"HSE06": 1.35, "DD-r²SCAN": 1.35, "HISS": 1.72, "r²SCAN": 0.96}, "level_above_valence_band_eV": {"HSE06": 0.72, "DD-r²SCAN": 0.75, "HISS": 0.93, "r²SCAN": 0.57}, "distance_between_the_minima_u½Å": {"HSE06": 3.25, "DD-r²SCAN": 3.17, "HISS": 3.84, "r²SCAN": 2.37}, "longest_move_of_an_atom_Å": {"HSE06": 0.22, "DD-r²SCAN": 0.22, "HISS": 0.31, "r²SCAN": 0.14}, "part_of_each_relaxation_energy_from_ions_beyond_the_cell_eV": 0.01, "states": [{"charge": -2, "net_spin_μB": 1, "structure_in_HSE06": "A 4-fold site of Ga is empty.", "relaxation_is_a_rough_one_from_an_extended_curve_in": "HSE06, DD-r²SCAN and r²SCAN", "relaxation_energy_eV": {"HSE06": 0.15, "DD-r²SCAN": 0.15, "HISS": 0.24, "r²SCAN": 0.09}, "phonon_energy_meV": {"HSE06": 11, "DD-r²SCAN": 11, "HISS": 13, "r²SCAN": 11}, "Huang_Rhys_factor": {"HSE06": 13.0, "DD-r²SCAN": 12.0, "HISS": 19.0, "r²SCAN": 7.3}}, {"charge": -3, "net_spin_μB": 0, "structure_in_HSE06": "A 4-fold site of Ga is empty.", "relaxation_energy_eV": {"HSE06": 0.25, "DD-r²SCAN": 0.24, "HISS": 0.36, "r²SCAN": 0.14}, "phonon_energy_meV": {"HSE06": 14, "DD-r²SCAN": 14, "HISS": 14, "r²SCAN": 14}, "Huang_Rhys_factor": {"HSE06": 18.0, "DD-r²SCAN": 17.0, "HISS": 25.0, "r²SCAN": 9.7}}], "electron_capture": {"reaction": "v_Ga(-2) + e⁻ → v_Ga(-3)", "centre": "repulsive", "energy_released_eV": {"HSE06": 0.63, "DD-r²SCAN": 0.6, "HISS": 0.78, "r²SCAN": 0.39}, "barrier_on_the_curves_eV": {"HSE06": 0.1, "DD-r²SCAN": 0.09, "HISS": 0.12, "r²SCAN": 0.06}, "Marcus's_barrier_eV": {"HSE06": 0.23, "DD-r²SCAN": 0.21, "HISS": 0.19, "r²SCAN": 0.16}, "emitted_light_eV": {"HSE06": 0.38, "DD-r²SCAN": 0.36, "HISS": 0.42, "r²SCAN": 0.25}, "its_width_at_0_K_eV": {"HSE06": 0.15, "DD-r²SCAN": 0.16, "HISS": 0.18, "r²SCAN": 0.12}, "absorbed_light_that_frees_the_carrier_eV": {"HISS": 1.03}, "direct_multiphonon_cross_section_at_300_K_cm²": {"HSE06": 2e-19, "DD-r²SCAN": 3e-19, "HISS": 1.2e-19, "r²SCAN": 6.7e-19}, "its_range_among_the_hybrids_in_decades": 0.4, "in_HSE06": {"coupling_eV_per_u½Å": 0.0031, "coupling_taken_at": "v_Ga(-2)", "Sommerfeld_factor_at_300_K": 0.064, "coefficient_at_300_K_cm³_per_s": 9.6e-12, "cross_section_cm²": {"150 K": 6.8e-21, "450 K": 7.4e-19}, "its_activation_energy_near_300_K_eV": 0.1}}, "hole_capture": {"reaction": "v_Ga(-3) + h⁺ → v_Ga(-2)", "centre": "attractive", "energy_released_eV": {"HSE06": 0.72, "DD-r²SCAN": 0.75, "HISS": 0.93, "r²SCAN": 0.57}, "barrier_rests_on_an_extended_curve_in": "HSE06, DD-r²SCAN, HISS and r²SCAN", "barrier_on_the_curves_eV": {"HSE06": 0.67, "DD-r²SCAN": "0.5 to 0.8, by where the extension begins", "HISS": "0.6 to 0.9, by where the extension begins", "r²SCAN": 0.81}, "Marcus's_barrier_eV": {"HSE06": 0.34, "DD-r²SCAN": 0.4, "HISS": 0.33, "r²SCAN": 0.44}, "emitted_light_eV": {"HISS": 0.69}, "its_width_at_0_K_eV": {"HISS": 0.11}, "absorbed_light_that_frees_the_carrier_eV": {"HSE06": 0.97, "DD-r²SCAN": 0.99, "HISS": 1.29, "r²SCAN": 0.71}, "doubts_on_the_cross_section": "In HSE06 the capture releases over three times its relaxation energy, where one vibration gives far too little, and other routes usually take over. An attractive centre often captures much faster through its hydrogen-like states.", "direct_multiphonon_cross_section_at_300_K_cm²": {"HSE06": 1.9e-20, "r²SCAN": 8.8e-21}, "in_HSE06": {"coupling_eV_per_u½Å": 0.027, "coupling_taken_at": "v_Ga(-2)", "Sommerfeld_factor_at_300_K": 13.0, "coefficient_at_300_K_cm³_per_s": 2.9e-13, "cross_section_cm²": {"150 K": 1.4e-23, "450 K": 1.6e-18}, "its_activation_energy_near_300_K_eV": 0.29}}, "agreement_between_methods": {"the_level_lies": {"in the gap's upper half": "HSE06, DD-r²SCAN, HISS and r²SCAN"}, "the_lower_barrier_on_the_curves_is": {"the electron's": "HSE06 and r²SCAN"}, "the_electron's_capture_is": {"inverted": "HSE06, DD-r²SCAN, HISS and r²SCAN"}, "the_hole's_capture_is": {"inverted": "HSE06, DD-r²SCAN, HISS and r²SCAN"}, "range_of_λ_among_the_hybrids_as_percent_of_its_mean": 46}, "atoms_in_HSE06": {"orbital_that_takes_the_carrier": "By Löwdin's projections at x = 0.5 and one k-point, which can make like atoms differ, it has 37% on As4 (mostly p), and 15% on the half of the atoms that is furthest from the defect.", "bonds_and_near_distances_that_change_most_Å_from_-2_to_-3": ["As1–As4 3.691 → 3.515", "As3–As4 3.693 → 3.546", "As2–As4 3.690 → 3.546", "Ga2–As8 2.453 → 2.485", "Ga1–As7 2.453 → 2.485", "Ga1–As6 2.454 → 2.485", "Ga1–As4 2.454 → 2.423", "As5–Ga2 2.454 → 2.485", "Ga2–As4 2.454 → 2.423"], "shortest_distances_between_a_vacancy's_neighbours_Å": ["As–As 3.53 → 3.52 (4.01 in the perfect crystal)", "As–As 3.53 → 3.52 (4.01 in the perfect crystal)", "As–As 3.56 → 3.55 (4.01 in the perfect crystal)", "As–As 3.69 → 3.52 (4.01 in the perfect crystal)", "As–As 3.69 → 3.55 (4.01 in the perfect crystal)", "As–As 3.69 → 3.55 (4.01 in the perfect crystal)"], "columns": "atom | place at x = 0, in Å from the defect's middle | move to x = 1, in Å | moments at x = 0 and 1, in μB | Bader charges likewise", "nearest_atoms": ["As1 | -1.26 1.23 -1.23 | 0.02 0.01 -0.01 | 0.02 0.00 | -0.64 -0.62", "As2 | 1.22 -1.28 -1.23 | 0.03 0.04 -0.03 | 0.04 0.00 | -0.64 -0.62", "As3 | 1.22 1.24 1.28 | 0.02 0.02 -0.04 | 0.04 0.00 | -0.64 -0.62", "As4 | -1.38 -1.38 1.38 | 0.12 0.14 -0.13 | 0.47 0.00 | -0.56 -0.62", "Ga1 | -2.80 0.03 2.80 | 0.04 -0.12 -0.04 | 0.03 0.00 | 0.79 0.77", "Ga2 | -2.80 -2.80 -0.03 | 0.04 0.04 0.12 | 0.03 0.00 | 0.79 0.77", "Ga3 | 0.02 -2.80 2.80 | -0.12 0.05 -0.05 | 0.02 0.00 | 0.79 0.77", "As5 | -4.23 -1.39 -1.44 | 0.02 -0.02 0.03 | 0.00 0.00 | -0.82 -0.83", "As6 | -4.23 1.44 1.39 | 0.02 -0.03 0.02 | 0.00 0.00 | -0.82 -0.83", "As7 | -1.40 1.44 4.24 | -0.02 -0.03 -0.03 | 0.00 0.00 | -0.82 -0.83", "As8 | -1.40 -4.24 -1.44 | -0.02 0.03 0.03 | 0.00 0.00 | -0.82 -0.83"]}, "curves_in_HSE06": {"columns": "x | Q in u½Å | the cell's energy in eV above its own minimum, of v_Ga(-2) | of v_Ga(-3). Brackets mark a point that the curve leaves out, as one charge's electrons are changing their state there or before it, and a dash one that wasn't obtained.", "points": ["-3.64 | -11.81 | 2.592 | –", "-2.68 | -8.71 | 1.396 | (2.670)", "-1.80 | -5.86 | 0.616 | (1.692)", "-0.97 | -3.15 | 0.168 | 0.878", "0.00 | 0.00 | 0.000 | 0.231", "0.25 | 0.81 | 0.009 | 0.130", "0.50 | 1.62 | 0.036 | 0.058", "0.75 | 2.44 | 0.077 | 0.015", "1.00 | 3.25 | (0.127) | 0.000", "1.78 | 5.78 | (0.271) | 0.139", "2.62 | 8.53 | (0.730) | 0.594", "3.51 | 11.40 | (1.518) | 1.381", "4.50 | 14.62 | (2.671) | 2.551"]}, "host_crystal": {"primitive_cell_Å": ["2.8340 -2.8341 0.0000", "-2.8340 0.0000 -2.8340", "2.8340 2.8341 0.0000"], "supercell_matrix": [[3, 6, 3], [3, 0, 3], [3, 0, -3]], "nearest_image_Å": 17, "means_over_directions_in_r²SCAN": {"optical_permittivity": 11.67, "static_permittivity": 13.6, "mean_longitudinal_optical_phonon_meV": 36}, "masses_of_one_band_and_valley_in_HSE06": {"electron": {"density_of_states": 0.061, "harmonic_mean": 0.061}, "hole": {"density_of_states": 0.58, "harmonic_mean": 0.13}}}, "notes_on_the_results": {"notes_with_values_in_HSE06_unless_they_name_another_method": ["In this host bonds that should be equal can come out slightly unequal. "]}, "run_times": ["HSE06 relaxation and search for lower electronic states in our DFT code, 3 runs (215 atoms): 23 to 38 s each on one H200.", "HSE06 in our DFT code: both charges' relaxations, the points of both curves, and the searches for lower electronic states (215 atoms): 279 s on one H200.", "HSE06 relaxation of the perfect supercell, and band edges in the primitive cell, in our DFT code (216 atoms): 13 s on one H200.", "HSE06 electron–phonon couplings with the band edges in our DFT code (215 atoms): 177 s on one H200.", "DD-r²SCAN in our DFT code: both charges' relaxations, the points of both curves, and the searches for lower electronic states (215 atoms): 335 s on one H200.", "DD-r²SCAN relaxation of the perfect supercell, and band edges in the primitive cell, in our DFT code (216 atoms): 17 s on one H100.", "HISS in our DFT code: both charges' relaxations, the points of both curves, and the searches for lower electronic states (215 atoms): 261 s on one H200.", "HISS relaxation of the perfect supercell, and band edges in the primitive cell, in our DFT code (216 atoms): 24 s on one H100.", "r²SCAN in our DFT code: both charges' relaxations, the points of both curves, and the searches for lower electronic states (215 atoms): 1,939 s on 32 vCPUs (Intel Xeon).", "r²SCAN relaxation of the perfect supercell, and band edges in the primitive cell, in our DFT code (216 atoms): 34 s on 32 vCPUs (AMD EPYC)."]}